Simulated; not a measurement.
{"formula": "SrCu4Ag", "space_group": "Cmmm", "property": "plasma frequency and Fermi velocity", "method": {"name": "r²SCAN", "program": "The DFT code and BoltzTraP2 26.3.1", "known_error": "In our tests on 28 metals, its plasma frequencies missed the measured ones by 13% in the median and were mostly too high, most of all in the magnets Fe and FeSn, at 1.7 and 2.6 times the measured."}, "notes": ["BoltzTraP2 interpolated the bands from 2376 irreducible k-points. The sums over the Fermi surface are at 300 K, without spin–orbit coupling. The plasma frequency is Drude's, unscreened. All electrons are taken to have one mean free path λ, which isn't calculated. Correlations that make electrons heavier are left out."], "structure": {"cell": {"a": 5.076, "b": 9.696, "c": 4.094}, "sites": [["Sr", "2a", 0, 0, 0], ["Cu", "4f", 0.25, 0.25, 0.5], ["Cu", "4i", 0, 0.3092, 0], ["Ag", "2c", 0.5, 0, 0.5]], "relaxed_in": "r²SCAN", "starting_structure": "a calculated one from the Materials Project"}, "values": {"plasma_frequency_eV": 5.94, "rms_fermi_velocity_1e5_m_per_s": 7.48, "resistivity_times_mean_free_path_1e-16_ohm_m2": 11.4, "lowest_plasma_frequency_eV": 4.84, "highest_plasma_frequency_eV": 7.23, "resistivity_times_mean_free_path_along_best_axis_1e-16_ohm_m2": 8.1, "resistivity_times_mean_free_path_along_worst_axis_1e-16_ohm_m2": 15.7}, "ground_state": {"method": "r²SCAN", "program": "dft", "energy_above_hull_meV_per_atom": 33, "magnetic_order": "none"}, "notes_on_the_results": {"notes": ["The plasma frequency is 7.23 eV along c, 5.48 along a and 4.84 along b, with a root mean square of 5.94. On their own k-mesh, these sums have 0.40 states per eV and atom at the Fermi level.", "The resistivity times λ is 8.10 × 10⁻¹⁶ Ω m² along c, 13.1 along a and 15.7 along b, with a harmonic mean of 11.4."]}, "run_times": {"this_property": ["r²SCAN single point with band energies (6 atoms, 420 k-points, bands at 137 k-points): 20 s on 4 vCPUs (AMD EPYC).", "r²SCAN single point with band energies, 7 runs (6 atoms, 420 k-points): from 9 s (bands at 347 k-points) to 15 s (bands at 1,188 k-points) on 16 vCPUs (AMD EPYC), summing to 85 s.", "BoltzTraP2, band interpolation and Boltzmann transport, 4 runs (6 atoms, 4 bands): from 7 s (347 irreducible k-points) to 41 s (2,376 irreducible k-points) on 4 vCPUs (AMD EPYC), summing to 68 s.", "Together these used 29 vCPU-minutes."]}}